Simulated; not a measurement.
{"formula": "Ag3F4", "space_group": "P6_3/m", "property": "surface energy and work function", "of": {"face": "(0 0 0 1)", "termination": "Ag3F4, with Ag3F4 at 2.30 Å beneath it as cut"}, "method": {"name": "r²SCAN on a slab", "program": "dft", "known_error": "In our r²SCAN tests on four faces of Fe and Ni, work functions were 0.25 to 1.0 eV too low, and Fe's mean surface energy matched measurement; other magnets' are untested."}, "notes": ["The slab was started in the crystal's magnetic order, and no other was tried at the face.", "The surface stress is rough: in our test on one face of a metal, it went from 0.8 to 1.9 N/m with the mesh and the thickness.", "The cut breaks 12.9 Ag–F (2.33 Å) bonds per nm², for the two new faces together.", "The slab is bare and stoichiometric. A learned potential (PET-OMat) chose its cut and starting positions, from which r²SCAN relaxed it. A reconstruction may have been missed, and no other thickness was tried.", "The remaining notes are on the crystal's structure and ground state.", "Without a U, r²SCAN can turn an insulating oxide or halide with moments into a metal.", "r²SCAN can give a metal moments that are too large, or that the real one lacks, and can choose the wrong order."], "caution": "Some of these results are doubtful; see the notes after them.", "structure": {"cell": {"a": 7.331, "c": 4.608}, "sites": [["Ag", "6h", 0.0334, 0.3642, 0.25], ["F", "2c", "1/3", "2/3", 0.25], ["F", "6h", 0.3361, 0.2719, 0.25]], "relaxed_in": "r²SCAN", "starting_structure": "a calculated one from the Open Quantum Materials Database", "slab": {"atoms": 42, "thickness_A": 13.8, "surface_cell": {"a": 7.33, "b": 7.33, "gamma": 120.0}}}, "values": {"surface_energy_J_per_m2": 0.35, "work_function_eV": 5.87, "tensile_surface_stress_averaged_over_directions_N_per_m": 1.2, "outer_atoms_move_out_from_slab_middle_A": {"Ag": 0.03, "F": {"least": -0.07, "greatest": 0.26}}}, "ground_state": {"method": "r²SCAN", "program": "dft", "energy_above_hull_meV_per_atom": 27, "magnetic_order": "ferromagnetic", "kind_of_order_is_decided_in_this_method": false}, "notes_on_the_results": {"notes": ["The atoms of so soft a crystal can stay where the learned potential left them, with forces under the limit, so the outer atoms' moves are unsure.", "The remaining notes are on the crystal's structure and ground state.", "The crystal lies 27 meV per atom above another structure of this formula, one built by analogy with a form of ErAg₅F₈, in space group I-42d.", "The magnetic order is undecided, since the lowest states are too close to rank with confidence."]}, "run_times": {"this_property": ["The learned potential PET-OMat, first guess at the structure, which DFT may not use (14 atoms): 9 s on 4 vCPUs (AMD EPYC).", "The learned potential PET-OMat, screening and relaxations of candidate slabs, 5 runs: from 62 s (at most 96 atoms, 1 face) to 9.9 min (at most 96 atoms, 12 faces) on 16 vCPUs, summing to 18 min.", "r²SCAN relaxation in a fixed cell, 4 runs (spin-polarised, cell with vacuum): from 36 s (42 atoms, 25 k-points, 4 steps) to 3.2 min (42 atoms, 25 k-points, 8 steps) on 16 vCPUs (AMD EPYC), summing to 6.1 min.", "r²SCAN single point, 7 runs (spin-polarised): from 21 s (14 atoms, 960 k-points) to 2.8 min (42 atoms, 56 k-points, cell with vacuum) on 16 vCPUs (AMD EPYC), summing to 8.5 min.", "Together these used 8.7 vCPU-hours.", "These runs were for 4 cuts of its faces together."]}}